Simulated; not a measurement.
{"formula": "BaSrScO4", "space_group": "I4mm", "property": "band gap", "method": {"name": "HSE06, without phonons or spin–orbit coupling", "program": "The DFT code, with its own PAW data", "known_error": "We have no test on such magnets, and in our tests on 44 magnetic insulators of 3d metals HSE06 missed the measured gap by 0.7 eV on average."}, "notes": ["The remaining notes are on the crystal's structure and ground state.", "r²SCAN can give a metal moments that are too large, or that the real one lacks, and can choose the wrong order."], "caution": "The crystal's structure or ground state is in some doubt; see the notes after the results.", "values": {"band_gap_eV": 0.25, "gap_type": null, "least_direct_gap_eV": null, "sizes_of_the_largest_moments_within_atomic_spheres_μB": {"O": 0.58}}, "structure": {"cell": {"a": 4.127, "c": 12.985}, "sites": [["Ba", "2a", 0, 0, 0], ["Sr", "2a", 0, 0, 0.2822], ["Sc", "2a", 0, 0, 0.645], ["O", "2a", 0, 0, 0.4796], ["O", "2a", 0, 0, 0.8064], ["O", "4b", 0, 0.5, 0.1502]], "relaxed_in": "r²SCAN", "starting_structure": "a calculated one from the Alexandria database"}, "ground_state": {"method": "r²SCAN", "program": "dft", "energy_above_hull_meV_per_atom": 107, "band_gap_eV": 0.0, "magnetic_order": "ferromagnetic"}, "notes_on_the_results": {"notes": ["By itself the majority spin has a gap of 5.66 eV, and the minority spin one of 0.25.", "The band edges were sought over the whole zone, but the least direct gap wasn't.", "HSE06's state is the lowest that the DFT code found in a search among other orbitals, spin states and valences, in the ground state's cell and magnetic order.", "It lies 8.0 meV per atom below the state that HSE06 reaches without a search, which has no gap.", "Its electrons have less symmetry than the structure, which wasn't relaxed in that state.", "A distortion would probably widen the gap.", "The search can miss a lower state, and doesn't try orders of the charges or orbitals that need a larger cell.", "The gap is from a k-mesh of 147 points, and changes by under 1% on one of 400.", "The remaining notes are on the crystal's structure and ground state.", "The crystal's carriers and moments are those of holes in its anions' p bands. A functional without exact exchange spreads such holes too far, and so can a hybrid on the same symmetric structure. A real crystal would probably trap them, on single anions or in bonds between two, and not be a magnetic metal."]}, "run_times": {"this_property": ["HSE06 single point (7 atoms, 147 k-points, spin-polarised): 46 s on 16 vCPUs (Intel Xeon).", "HSE06 search for a lower state of the electrons (7 atoms, 147 k-points, spin-polarised): 10 min on 16 vCPUs (Intel Xeon).", "HSE06 single point with a search for the band edges (7 atoms, 147 k-points, spin-polarised): 42 s on 16 vCPUs (Intel Xeon).", "HSE06 single point with a search for the band edges, on a denser k-mesh (7 atoms, 400 k-points, spin-polarised): 4.2 min on 16 vCPUs (Intel Xeon).", "Together these used 4.3 vCPU-hours."]}}